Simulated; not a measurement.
{"formula": "Ga2O3", "space_group": "R-3c", "property": "point defect", "of": {"defect": "O vacancy"}, "method": {"name": "HSE06 supercell at one k-point, with the atoms relaxed from where r²SCAN left them after a search in PBEsol, and corrected for its size, with r²SCAN's changes of energy in a larger supercell of 190 atoms", "program": "VASP 6.6.1, with our DFT code for the band gap and the permittivities, and pydefect 0.10.1 for the correction", "known_error": "Seven anion vacancies' levels were 0.5 eV from measured ones on average; those tests had no larger supercell and no relaxation in the hybrid."}, "notes": ["Charges from +2 to 0 were calculated, in a supercell of 80 atoms whose images lie 10.0 Å apart. There, at one mean-value k-point, away from Γ, VASP relaxed six defect structures with PBEsol, and then, with r²SCAN, the best at each charge that the defect held. A relaxation stops, often at its first step in the second functional, once it is predicted to gain under 4 meV more in the first or 8 meV in the second, and that gain is counted. One that runs out of steps may have up to 50 meV left. The size correction (after Kumagai and Oba) uses a static permittivity of 12.3 to 18.0 by axis.", "The remaining notes are on the crystal's structure and ground state.", "The measured crystal that matches it was made under high pressure, and may be only metastable at normal pressure.", "A real form can lie above another if it is made at high pressure or temperature. DFT can also misrank two forms, as r²SCAN puts rutile above anatase, and hcp Co above bcc.", "The gap in r²SCAN is typically 20 to 30% too narrow, by our tests."], "caution": "Some of these results are doubtful; see the notes after them.", "structure": {"cell": {"a": 4.985, "c": 13.441}, "sites": [["Ga", "12c", 0, 0, 0.1446], ["O", "18e", 0.3036, 0, 0.25]], "relaxed_in": "r²SCAN", "starting_structure": "a measured one from the Crystallography Open Database"}, "values": {"host_band_gap_eV": 4.62, "stable_charges": [2, 0], "further_charges_may_be_stable": true, "transition_levels": [{"charges": "+2/0", "above_valence_band_eV": 3.24, "below_conduction_band_eV": 1.38}]}, "ground_state": {"method": "r²SCAN", "program": "our DFT code", "energy_above_hull_meV_per_atom": 18, "magnetic_order": "none"}, "notes_on_the_results": {"notes": ["VASP then relaxed the perfect cell and three of the defect's structures in HSE06, on the same lattice. The perfect cell's atoms hardly moved. The valence-band top is the perfect cell's highest level, moved by r²SCAN's step from its k-point to the true top, and the gap of 4.6 eV is HSE06's by our DFT code.", "With r²SCAN, VASP also relaxed the states that are stable or nearly so in a larger supercell, of 190 atoms whose images lie 13.3 Å apart, and corrected them likewise. That changed their energies by +0.01 eV at +2, −0.04 eV at +1 and −0.04 eV at 0. HSE06 wasn't run in that cell, and its energies at those charges are given the same changes.", "As the Fermi level rises through the gap, the defect's charge goes from +2 to 0. (+2/0) lies 3.24 eV above the valence-band top and 1.38 eV below the conduction-band bottom. It takes more than one electron at once (negative U), and there the charge +1 lies 0.13 eV higher. No negative state was found to be stable in the gap.", "Counting from the valence-band top, the study from r²SCAN's energies, in the same gap, has (+2/0) at 3.16 eV.", "At a charge of +2, its 4 nearest Ga (at first 1.92 to 2.08 Å away) move about 0.25 Å outwards. At a charge of 0, its 4 nearest Ga (at first 1.92 to 2.08 Å away) move by up to 0.1 Å outwards and 0.3 Å inwards.", "The defect's own relaxation in HSE06 gained 0.02 eV at +2, 0.01 eV at +1 and 0.01 eV at 0.", "The following capture's numbers are only for information, and aren't settled, since one of its two states isn't counted as stable. At a charge of 0 the defect can capture a hole from the valence-band top, which frees 3.12 eV. The atoms then move, by 4.5 amu^½ Å in mass-weighted distance, and give 1.61 eV to phonons, so the emission peaks at 1.51 eV. Of that relaxation, 0.39 eV is the correction for the cell's size, mostly for the ions' polarisation beyond it. The motion and its forces are only those within the cell. By the forces that set off that motion, the phonons' mean energy is 42 meV, and so the Huang–Rhys factor is 38. That makes the band 0.61 eV wide at half its height in the cold, and 0.75 eV at 300 K. The two states' parabolas cross 0.35 eV up, which is the classical barrier to capture without light. Any error in HSE06's gap passes into these energies. This capture is at the level (+1/0), 3.12 eV above the valence-band top and 1.51 eV below the conduction-band bottom. That isn't among the levels above, since the state at a charge of +1 misses being stable by 0.13 eV where it comes nearest. In that state, with one unpaired electron and 35% of the atoms' spin on two Ga, its 4 nearest Ga (at first 1.92 to 2.08 Å away) move about 0.1 Å outwards.", "No run was made at a negative charge, since the search stops where PBEsol shows no level of the defect's own for more electrons, so such a state isn't ruled out.", "HSE06 often makes so wide a gap too narrow, by a few tenths of an eV or, in the widest, by over 2 eV, so levels may lie further from one edge or both than is given, and one just inside the true gap may be missed.", "The remaining notes are on the crystal's structure and ground state.", "The crystal lies 18 meV per atom above another structure of this formula, a measured one (COD 2004987) in space group C2/m."]}, "run_times": {"this_property": ["Our DFT code, r²SCAN single point (10 atoms, 98 k-points): 4 s on 4 vCPUs (AMD EPYC).", "Our DFT code, HSE06 single point with band energies (10 atoms, 4×4×4 k-mesh, bands at 1 k-point): 14 s on 16 vCPUs (AMD EPYC).", "Our DFT code, r²SCAN single point with band energies (10 atoms, 6×6×6 k-mesh, bands at 4 k-points): 6 s on 4 vCPUs (AMD EPYC).", "Our DFT code, r²SCAN DFPT Γ-point phonons, permittivity and Born charges with their ground state (10 atoms, 98 k-points, 98-point k-mesh for the density and further k-points of its own for the field's response): 11 s on 16 vCPUs (AMD EPYC).", "pydefect, finite-size charge corrections, 12 runs: 2 s each on 4 vCPUs, summing to 24 s.", "Its runs, timed or not, include those on the perfect crystal, and the semilocal search for the defect's structures."]}}